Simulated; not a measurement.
{"formula": "CaCO3", "space_group": "R-3c", "property": "a first look at the mean thermal expansion and, from orthorhombic up, each axis's", "method": {"name": "quasi-harmonic phonons in a learned potential, starting from the crystal as relaxed in r²SCAN", "program": "the learned potential PET-OMat", "settings": {"potential": "PET-OMat"}, "run_in": "PET-OMat", "by_quantity": ["Grüneisen parameter: PET-OMat, quasi-harmonic to first order, on a structure that the potential relaxed and DFT didn't, at 300 K", "heat capacity: PET-OMat, quasi-harmonic to first order, at constant pressure, on a structure that the potential relaxed and DFT didn't, at 300 K", "linear thermal expansion: PET-OMat, quasi-harmonic to first order, on a structure that the potential relaxed and DFT didn't, at 300 K; a mean over directions"], "in_general": "The potential, not DFT, relaxes the crystal, whose phonons are calculated with it pulled and pushed. Grüneisen's relation gives the expansion, at the volume of 0 K. A potential's phonons can change erratically with strain. Which axis expands most is often wrong. The potential gives the forces and stresses. Our own scripts relax the crystal and take its compliance and force constants by finite differences, phonopy interpolates those, and the scripts sum over the modes.", "caveats": ["The phonons are on a dense mesh, with the crystal pulled and pushed a little. The axes are those of its cell in R-3c, with a = 5.05 and c = 17.24 Å. The values along them are very unsure: the length of our pulls alone can part two equivalent directions by 10 × 10⁻⁶/K, as it did when hcp Zr was treated as orthorhombic. It leaves out electrons, spins, defects, melting and other changes of phase, and any anharmonicity beyond the modes' shift with strain.", "This first-order formula was chosen here over the full quasi-harmonic one because it matched measured expansions better, and this crystal may have been among those compared."]}, "caution": "Some of these results are doubtful; see the notes after them.", "structure": {"cell": {"a": 5.003, "c": 16.97}, "sites": [["Ca", "6b", 0, 0, 0], ["C", "6a", 0, 0, 0.25], ["O", "18e", 0.2571, 0, 0.25]], "relaxed_in": "r²SCAN", "starting_structure": "a measured one from the Crystallography Open Database"}, "values": {"mean_linear_thermal_expansion_at_300_K_by_a_learned_potential_in_10⁻⁶/K": 6.7, "mean_linear_thermal_expansion_from_300_to_1000_K_by_a_learned_potential_in_10⁻⁶/K": null, "mean_Grüneisen_parameter_at_300_K_by_a_learned_potential": 0.58, "thermal_pressure_coefficient_at_300_K_by_a_learned_potential_in_MPa/K": 1.23, "Reuss_bulk_modulus_at_300_K_by_a_learned_potential_in_GPa": null, "heat_capacity_at_constant_pressure_at_300_K_by_a_learned_potential_in_J/(K·mol_of_atoms)": 16.3, "thermal_expansion_along_a_at_300_K_by_a_learned_potential_in_10⁻⁶/K": 0.3, "thermal_expansion_along_b_at_300_K_by_a_learned_potential_in_10⁻⁶/K": 0.3, "thermal_expansion_along_c_at_300_K_by_a_learned_potential_in_10⁻⁶/K": 19.4}, "notes_on_the_results": {"notes": ["Thermal expansion, quasi-harmonic to first order, in the learned potential PET-OMat, which learned PBE. The potential itself relaxed the crystal, to 12.72 Å³ per atom, and every value here is for that structure, which DFT didn't relax. The phonons are on a dense mesh, with the crystal pulled and pushed a little. The axes are those of its cell in R-3c, with a = 5.05 and c = 17.24 Å. The values along them are very unsure: the length of our pulls alone can part two equivalent directions by 10 × 10⁻⁶/K, as it did when hcp Zr was treated as orthorhombic. It leaves out electrons, spins, defects, melting and other changes of phase, and any anharmonicity beyond the modes' shift with strain.", "At 300 K the mean linear coefficient is 6.7 × 10⁻⁶/K: 0.3 across c and 19.4 along c. The mean coefficient is 1.1 at 100 K, 5.2 at 200 K, 7.4 at 400 K, 7.8 at 500 K and 8.3 at 700 K. By 1000 K its length along an axis has changed by over 1.7%, beyond which this first-order theory isn't trusted. At face value, and if the crystal stays solid, it gives an average of 8.0 from 300 to 1000 K, which isn't counted as a result. The modes and the stiffness are kept as at 0 K, so a real crystal's coefficient usually rises further when hot.", "At 300 K the coefficient is the mean Grüneisen parameter, 0.58, times the heat capacity, 2.11 J/(K cm³), over three times the bulk modulus, 61.5 GPa by Reuss's bound, all at the volume that zero-point motion gives at 0 K. The first two multiply to the thermal pressure coefficient, by which the pressure rises at fixed volume: 1.23 MPa/K.", "The lowest third of the modes, at 140 cm⁻¹ on average and with 62% of their kinetic energy on O, have a Grüneisen parameter of −0.47, and add −2.6 × 10⁻⁶/K to the mean coefficient. For the middle third (345 cm⁻¹, 64% on O) those are 1.98 and 9.1, and for the highest (1079 cm⁻¹, 54% on O) 0.14 and 0.2.", "Modes with a negative Grüneisen parameter, which stiffen as the crystal swells, take 4.3 × 10⁻⁶/K from the mean coefficient, which is 39% of what the rest adds. They lie at 113 cm⁻¹ on average, with 61% of their kinetic energy on O.", "If the cell were held, the thermal pressure would grow by 0.86 across c and 1.47 along c, in MPa/K. The compliances that turn that into strain, at the volume of 0 K, are S₁₁ + S₁₂ = 7.09, S₁₃ = −3.93 and S₃₃ = 17.8 per TPa.", "Zero-point motion changes the static crystal's volume by +0.81%, and warming to 300 K by a further +0.27%. The bulk modulus, 69.0 GPa in the static crystal, changes far more steeply with that than a crystal's usually does. So the 59.3 GPa that it comes to when warm isn't counted as a result, and the coefficients, which are divided by it, are less sure. The heat capacity at 300 K is 16.3 J/(K·mol of atoms) at constant volume, and 16.3 at constant pressure."]}, "run_times": {"this_calculation": ["The learned potential PET-OMat, relaxation (10 atoms): 18 s on 4 vCPUs (Intel Xeon).", "The learned potential PET-OMat, relaxation, and quasi-harmonic phonons in supercells (10-atom unit cell): 53 s on 4 vCPUs (Intel Xeon).", "Together these used 4.7 vCPU-minutes."]}}